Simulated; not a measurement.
{"formula": "EuZrSe3", "space_group": "Pnma", "property": "dilute substitutional solute", "of": {"solute": "Si"}, "method": {"name": "r²SCAN supercell, relaxed in a fixed cell and corrected for its strain", "program": "dft", "known_error": "In pure non-magnetic metals, plain r²SCAN missed 22 measured heats of solution by 0.13 eV on average and up to 0.5, 32 changes of volume by 0.6 Å³ and up to 3.8, with transition metals' the worst, and 18 bindings with a vacancy by 0.07 eV and up to 0.2, and all three heats at saturation were 0.3 to 0.7 eV too high; no compound was checked; no magnet was checked in this functional."}, "notes": ["One atom of Si took the place of one of Zr or Eu or Se in an antiferromagnetic supercell of 60 atoms that repeats every 9.8 Å, and the atoms were relaxed in the fixed cell. Each of five unlike sites was calculated.", "An element's sites are numbered in the order in which the structure lists them.", "The remaining notes are on the crystal's structure and ground state.", "r²SCAN can make the volume of a compound of divalent Eu 5% too small.", "r²SCAN can choose the wrong magnetic order in a metal."], "caution": "The crystal's structure or ground state is in some doubt; see the notes after the results.", "values": {"replaces": "Zr", "heat_of_solution_from_its_element_eV": 1.03, "chemical_potential_of_the_replaced_atom_for_that_heat_from_its_element_eV": -3.01, "heat_of_solution_at_saturation_eV": 1.26, "change_of_volume_Å3_per_solute_atom": -6.4}, "structure": {"cell": {"a": 8.949, "b": 3.961, "c": 14.302}, "sites": [["Eu", "4c", 0.0581, 0.25, 0.179], ["Zr", "4c", 0.3264, 0.25, 0.946], ["Se", "4c", 0.2057, 0.25, 0.7807], ["Se", "4c", 0.3427, 0.25, 0.5188], ["Se", "4c", 0.4861, 0.25, 0.1092]], "relaxed_in": "r²SCAN", "starting_structure": "a measured one from the Crystallography Open Database"}, "ground_state": {"method": "r²SCAN", "program": "dft", "energy_above_hull_meV_per_atom": 8, "magnetic_order": "antiferromagnetic", "kind_of_order_is_decided_in_this_method": false}, "notes_on_the_results": {"notes": ["Its heat of solution on Zr is 1.03 eV, counted from Si (space group Fd-3m). That is for the growth of the host that favours the solute most, with a chemical potential, counted from the element at 0 K, of −3.01 eV for Zr, in equilibrium with solid EuSe from the Materials Project, solid ZrSe₂ from the Materials Project and solid Eu₅Zr₃Se₁₂ (structure by analogy). The heat would be 1.30 eV on Eu, 2.41 eV on Se3, 2.51 eV on Se2 and 3.03 eV on Se1, in the growth that favours each. So those differences needn't be site preferences. The Si prefers the site of Zr to that of Eu by 0.27 eV where the host is grown poorest in Zr or Eu, and the site of Eu to that of Zr by 0.21 eV where it is poorest in Se. At saturation the heat on Zr is 1.26 eV, with chemical potentials, counted from the elements at 0 K, of 0.00 eV for Si and −2.78 eV for Zr, in equilibrium with solid EuSe from the Materials Project, solid ZrSe₂ from the Materials Project and solid Eu₃Si₂Se₇ from our own calculations. That heat depends on how stable solid Eu₃Si₂Se₇ really is, for which only a predicted structure was used. The higher the heat at saturation, the less dissolves.", "With the Si on Zr, relaxing moves the nearest atoms: 6 Se by 0.06 to 0.19 Å inwards. The Si ends 0.05 Å off the site, and as nearest neighbours has 6 Se at 2.43 to 2.69 Å. By the cell's stress and the host's bulk modulus, each atom of Si would shrink the crystal by 6.4 Å³, or 25% of a mean atom's volume. The Si itself has next to no moment. The cell has a net moment of 0.22 μB.", "On Eu the Si would change the volume by +3.2 Å³, ends 1.10 Å off the site, has next to no moment, and has 3 Se at 2.43 to 2.48 Å. On Se3 it would change the volume by −2.2 Å³, has next to no moment, and has 3 Zr at 2.57 to 2.62 Å and 1 Eu at 3.04 Å. On Se2 it would change the volume by −0.4 Å³, has a moment of 0.20 μB, and has 2 Zr at 2.66 Å and 2 Eu at 3.06 Å. On Se1 it would change the volume by −3.4 Å³, has a moment of 0.30 μB, and has 1 Zr at 2.54 Å.", "No site between the atoms was calculated. Each cell was relaxed again after the Si had been pushed 0.3 Å off its place, so that no symmetry could hold it. That gained no more than 0.02 eV. A lower form may still have been missed. Zero-point motion and the entropy of vibrations are left out.", "The remaining notes are on the crystal's structure and ground state.", "The magnetic order is undecided, since the lowest states are too close to rank with confidence.", "r²SCAN puts europium's filled 4f states too high, which often closes a gap. In that functional the crystal's electrons nearly fill whole bands, so the real one may well be a semiconductor."]}, "run_times": {"this_property": ["Choice of a supercell: 2 s on 16 vCPUs (AMD EPYC).", "r²SCAN single point, 6 runs (spin-polarised): from 5.2 min (20 atoms, 336 k-points) to 45 min (60 atoms, 112 k-points) on 16 vCPUs (Intel Xeon), summing to 2.0 h.", "r²SCAN single point, 2 runs (60 atoms, 112 k-points, spin-polarised): 13 to 15 min each on 32 vCPUs (Intel Xeon).", "r²SCAN relaxation in a fixed cell, 15 runs (60 atoms, 12 k-points, spin-polarised): from 3.6 min (4 steps) to 15 min (7 steps) on 16 vCPUs (Intel Xeon), summing to 1.7 h.", "Together these used 74 vCPU-hours.", "Its runs, timed or not, include those on the perfect crystal, but not any shared ones behind its elements' energies and its competing phases."]}}